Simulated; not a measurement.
{"formula": "SrCa8As6", "space_group": "R-3", "property": "point defect", "of": {"defect": "Sr on Ca's site", "site": ["Ca", "6c", 0, 0, 0.333]}, "method": {"name": "HSE06 supercell at one k-point, with the atoms held where r²SCAN+rVV10 left them after a search in PBEsol, and corrected for its size", "program": "VASP 6.6.1, with our DFT code for the band gap and the permittivities, and pydefect 0.10.1 for the correction"}, "notes": ["Charges from +2 to −2 were calculated, in a supercell of 60 atoms whose images lie 12.0 Å apart. There, at one mean-value k-point, away from Γ, VASP relaxed 16 defect structures with PBEsol, and then, with r²SCAN+rVV10, the best at each charge that the defect held. A relaxation stops, often at its first step in the second functional, once it is predicted to gain under 4 meV more in the first or 8 meV in the second, and that gain is counted. One that runs out of steps may have up to 50 meV left. The size correction (after Kumagai and Oba) uses a static permittivity of 12.7 to 16.7 by axis. Of two sites it is on the one that is lowest at a charge of 0, by 0.39 eV in PBEsol. Its other charges were started only there, and on another site its levels may differ.", "VASP then ran HSE06 on one of the defect's structures and on the perfect cell, with the atoms held. Those are the states that were stable in r²SCAN or might become so, and the hybrid hasn't tested any other charge. The valence-band top is the perfect cell's highest level, moved by r²SCAN's step from its k-point to the true top, and the gap of 2.0 eV is HSE06's by our DFT code.", "An electron that might trap itself beside it wasn't sought. Only the nearest neighbours are listed, so longer bonds may be left out.", "The remaining notes are on the crystal's structure and ground state.", "The gap in r²SCAN+rVV10 is typically 20 to 30% too narrow, by our tests."], "values": {"host_band_gap_eV": 2.05, "stable_charges": [0], "transition_levels": []}, "structure": {"cell": {"a": 8.282, "c": 21.805}, "sites": [["Sr", "3a", 0, 0, 0], ["Ca", "6c", 0, 0, 0.333], ["Ca", "18f", 0.0006, 0.335, 0.7816], ["As", "18f", 0.0008, 0.3375, 0.9224]], "relaxed_in": "r²SCAN+rVV10", "starting_structure": "a calculated one from the Alexandria database"}, "ground_state": {"method": "r²SCAN+rVV10", "program": "our DFT code", "energy_above_hull_meV_per_atom": 20, "magnetic_order": "none"}, "notes_on_the_results": {"notes": ["The defect is neutral at every Fermi level, with no level found in the gap. No positive state was found to be stable in the gap. No negative state was found to be stable in the gap.", "Counting from the valence-band top, the study from r²SCAN+rVV10's energies, in the same gap, has no level in the gap.", "At a charge of 0, it has 6 As at 3.27 Å and 6 Ca at 3.76 Å, where Ca had 6 As at 3.22 Å and 6 Ca at 3.73 Å."], "on_the_method": {"known_error": "This sort of defect wasn't checked systematically, but donors' levels deeper than 0.1 eV were 0.3 eV from measured ones on average, and anion vacancies' 0.5 eV."}}, "run_times": {"this_property": ["Our DFT code, r²SCAN single point, 2 runs (15 atoms): 11 s (3×3×3 k-mesh) and 18 s (98 k-points) on 4 vCPUs (AMD EPYC).", "Our DFT code, r²SCAN single point with band energies, 2 runs (15 atoms, 3×3×3 k-mesh): 10 s (bands at 31 k-points) and 11 s (bands at 44 k-points) on 16 vCPUs (AMD EPYC).", "Our DFT code, r²SCAN single point with band energies (15 atoms, 3×3×3 k-mesh, bands at 7 k-points): 15 s on 4 vCPUs (AMD EPYC).", "Our DFT code, HSE06 single point with band energies (15 atoms, 3×3×3 k-mesh, bands at 4 k-points): 1.8 min on 16 vCPUs (AMD EPYC).", "Our DFT code, r²SCAN single point with band energies (15 atoms, 4×4×4 k-mesh, bands at 4 k-points): 9 s on 4 vCPUs (AMD EPYC).", "Our DFT code, r²SCAN DFPT Γ-point phonons, permittivity and Born charges with their ground state (15 atoms, 50 k-points, further k-points of its own for the field's response): 70 s on 16 vCPUs (Intel Xeon).", "pydefect, finite-size charge corrections, 13 runs: 2 to 4 s each on 4 vCPUs, summing to 34 s.", "Its runs, timed or not, include those on the perfect crystal, and the semilocal search for the defect's structures."]}}